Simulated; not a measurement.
{"formula": "NaTiVF6", "space_group": "C2/c", "property": "relaxed structure and formation energy", "method": {"name": "r²SCAN+U (U = 1.4 eV on Ti and 1 eV on V)", "program": "dft", "known_error": "On oxides and halides with a U in our tests, it missed measured formation enthalpies by 0.03 eV per atom and volumes by 1% on average. Its competing phases and elements may have used any of our builds. Put on one zero, their energies agreed within 0.13 meV per atom in nine of ten, but about one magnetic run in fifty ended in another state."}, "notes": ["A learned potential took the relaxation's first steps, and DFT finished it. No distortion of lower symmetry was looked for, except any that an order of spins or orbitals brings, so the crystal may be unstable against one.", "The hull is built from a list of measured and predicted phases of these elements, in the same method. Most of those were relaxed by a learned potential and then loosely by DFT, which in a few left the potential's cell as it was.", "The energies of the metals with a U, and of O₂, F₂ and Cl₂, each have a shift that is fitted to measured formation enthalpies.", "In our tests on fluorides of Cr and Co, the method favoured the metal's higher valence by about 0.2 eV per metal atom, which bears on the energy above the hull.", "A label such as F1 counts that element's sites, in the structure's order.", "The crystal's structure is within 0.1 Å of space group P-31c.", "The formation energy is relative to bcc Na, Ti's fitted energy, V's fitted energy and F₂'s fitted energy.", "Our list of phases has no other structure of this formula, so none was compared.", "In our tests on five chlorides and bromides, the gap in r²SCAN with a U was up to 1.5 eV too narrow. We have tested no fluoride, whose gap may be several eV too narrow.", "r²SCAN+U can choose the wrong magnetic order, or give one to a crystal that really has none.", "With a U, an order of the d orbitals can distort a crystal far more than it really does."], "caution": "Some of these results are doubtful; see the notes after them.", "values": {"formation_energy_eV_per_atom": -3.295, "energy_above_hull_meV_per_atom": 38, "band_gap_eV": 1.57, "gap_is_direct": false, "least_direct_gap_eV": 2.12, "density_g_per_cm3": 3.29, "volume_Å3_per_atom": 13.21, "magnetic_order": "ferrimagnetic", "kind_of_order_is_decided_in_this_method": false, "net_moment_μB_per_formula_unit": 2.0, "dimensions_of_bonding": 3, "is_polar": false, "nearest_neighbours_Å": {"Ti–F": 1.98, "V–F": 2.07, "Na–F": 2.3}, "neighbours": {"Na": "6 F (2 at 2.30, 2 at 2.32 and 2 at 2.33 Å) [NaF₆ octahedron]", "Ti": "6 F (4 at 1.98 and 2 at 2.01 Å) [TiF₆ octahedron, angles 81 to 96°]", "V": "6 F (2 at 2.07 and 4 at 2.09 Å) [VF₆ octahedron, angles 76 to 98°]", "F1": "1 Ti at 1.98 Å, 1 V at 2.09 Å and 1 Na at 2.32 Å", "F2": "1 Ti at 1.98 Å, 1 V at 2.09 Å and 1 Na at 2.33 Å", "F3": "1 Ti at 2.01 Å, 1 V at 2.07 Å and 1 Na at 2.30 Å"}, "shortest_distances_of_other_pairs_Å": {"Ti–V": 3.11, "Na–V": 3.89, "Na–Ti": 3.89}, "lowest_mixture_of_other_formulas": [{"formula": "NaTiF4", "space_group": "Pbcn", "share_of_atoms": 0.667, "formation_energy_eV_per_atom": -3.501, "structure_is_from": "the Materials Project"}, {"formula": "VF2", "space_group": "P4_2/mnm", "share_of_atoms": 0.333, "formation_energy_eV_per_atom": -2.998, "structure_is_from": "the Materials Project"}], "energy_above_that_mixture_meV_per_atom": 38}, "structure": {"cell": {"a": 5.394, "b": 9.384, "c": 9.399, "beta": 90.25}, "sites": [["Na", "4a", 0, 0, 0], ["Ti", "4e", 0, 0.3339, 0.25], ["V", "4e", 0, 0.6691, 0.25], ["F", "8f", 0.1435, 0.4937, 0.3602], ["F", "8f", 0.1642, 0.181, 0.3601], ["F", "8f", 0.1846, 0.1732, 0.8632]], "relaxed_in": "r²SCAN+U (U = 1.4 eV on Ti and 1 eV on V)", "before_relaxation": {"source": "a calculated one from the Alexandria database", "space_group": "P-31c", "cell": {"a": 5.439, "c": 9.838}, "sites": [["Na", "2b", 0, 0, 0], ["Ti", "2c", "1/3", "2/3", 0.25], ["V", "2d", "2/3", "1/3", 0.25], ["F", "12i", 0.0171, 0.3645, 0.1397]]}}, "notes_on_the_results": {"notes": ["The crystal's relaxation began in space group P-31c with 18 atoms in the primitive cell, and didn't keep that symmetry.", "Through its 6 F, Na shares corners with 6 Ti and 6 V. Through its 6 F, Ti shares edges with 3 V, and corners with 6 Na. Through its 6 F, V shares edges with 3 Ti, and corners with 6 Na.", "The magnetic order is undecided, since the lowest states are too close to rank with confidence.", "Occupations of the d shells' natural orbitals, out of 1 for each spin, with U = 1.4 eV on Ti and 1 eV on V: Ti, majority 0.99, 0.19, 0.18, 0.09 × 2 and minority 0.17 × 2, 0.09 × 2, 0.07; V, majority 0.99 × 3, 0.11 × 2 and minority 0.10 × 2, 0.04, 0.03 × 2.", "The electrons with a U may settle in several states, and this is the lowest that a search found in this cell. The orbitals with a U have less symmetry than the starting structure, and the atoms were free to follow.", "The band gap runs from the top of the valence bands at Γ in the majority spin to the bottom of the conduction bands at a point near k = (0.64, 0.01, 0.24) in the other. The least direct gap within one spin lies at the zone-boundary point k = (0.5, 0.5, 0). Here k is in the reciprocal axes of the conventional cell."]}, "run_times": {"relaxation_and_ground_state": ["The learned potential PET-OMat, first guess at the structure, which DFT may not use (18 atoms): 11 s on 4 vCPUs (AMD EPYC).", "r²SCAN+U single point (18 atoms, 48 k-points, spin-polarised): 34 s on 4 vCPUs (Intel Xeon).", "r²SCAN+U search for the lowest filling of the orbitals, 3 runs (18 atoms, 12 k-points, spin-polarised, light settings): 14 s to 11 min each on 4 vCPUs (Intel Xeon), summing to 16 min.", "r²SCAN+U single point, 15 runs (18 atoms): from 15 s (48 k-points, light settings) to 2.7 min (48 k-points, spin-polarised) on 4 vCPUs (Intel Xeon), summing to 12 min.", "r²SCAN+U single point, 17 runs (spin-polarised, light settings): from 10 s to 30 s (both of those: 36 atoms, 24 k-points) on 16 vCPUs (Intel Xeon), summing to 4.9 min.", "r²SCAN+U relaxation, 6 runs (18 atoms, spin-polarised): from 17 s (48 k-points, 6 steps) to 91 s (48 k-points, 10 steps) on 16 vCPUs (Intel Xeon), summing to 4.8 min.", "r²SCAN+U single point with band energies, 2 runs (18 atoms, 160 k-points, spin-polarised): 16 s (bands at 82 k-points) and 17 s (bands at 43 k-points) on 16 vCPUs (Intel Xeon).", "Together these used 4.7 vCPU-hours."]}}